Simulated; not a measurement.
{"title": "Later ligand exchange, on hydroxylated rutile SnO₂(110), with 4.7 terminal OH and 4.7 bridging OH per nm²: first Sn(NMe₂)₄ binds at O–H and loses NMe₂ as HNMe₂; then the grafted group loses NMe₂ as HNMe₂ to another O–H; and in this step the grafted group loses NMe₂ as HNMe₂ to another O–H", "sort": "later ligand exchange", "process": "Steps of this sort occur in a precursor's half-cycle of atomic layer deposition. These molecules and this surface are one of many combinations that were calculated for comparison, and need not be a working process.", "equation": "O–H* + (O)₂Sn(NMe₂)₂* → (O)₃Sn(NMe₂)* + HNMe₂", "notation": "A star marks what is bound to the surface. The atoms before a grafted atom count the surface's hydrogens that its ligands have taken, and it may be bonded to more. NMe₂ is dimethylamido.", "surface": "hydroxylated rutile SnO₂(110), with 4.7 terminal OH and 4.7 bridging OH per nm², carrying the product of O–H* + Sn(NMe₂)₄ → O–Sn(NMe₂)₃* + HNMe₂, and then of O–H* + O–Sn(NMe₂)₃* → (O)₂Sn(NMe₂)₂* + HNMe₂. Its Sn atom is bonded to two O of the face's own", "molecules": ["Sn(NMe₂)₄, tetrakis(dimethylamido)tin (TDMASn)", "HNMe₂, dimethylamine"], "series": [{"series": "on several surfaces: first Sn(NMe₂)₄ binds at X–H and loses NMe₂ as HNMe₂; then the grafted group loses NMe₂ as HNMe₂ to another X–H; and in this step the grafted group loses NMe₂ as HNMe₂ to another X–H", "what_changes": "the surface", "here": "hydroxylated rutile SnO₂(110), with 4.7 terminal OH and 4.7 bridging OH per nm²"}, {"series": "on hydroxylated rutile SnO₂(110), with 4.7 terminal OH and 4.7 bridging OH per nm²: Sn(NMe₂)₄ loses one NMe₂ after another, the first as it arrives from the gas", "what_changes": "the number of ligands already lost", "here": 2}], "method": {"slab": "The slab was cut from the bulk crystal, with 4 trilayers, of which the lowest 2 are held. Water was split on it, at places that were sought with the learned potential PET-MAD and ranked in r²SCAN+rVV10. Its back has the same ending, which is held too. The cell has r²SCAN+rVV10's own lattice constants. Binding on this face changes with the number of layers. On the bare slab, split water is bound about 0.1 eV (6%) more weakly than with five or six. For this record DFT relaxed all but the 90 held atoms of the slab's 197 (Sn₄₉C₄H₃₄N₂O₁₀₈), in a periodic cell of 11.71 by 11.71 Å at 70° (1.29 nm²) that is 30 Å high.", "dft": "Plane-wave PAW DFT in our DFT code, with a cutoff of 540 eV (around which the plane waves fade out), the Γ point alone, Gaussian smearing of 0.01 eV and a dipole correction. Each gas is one molecule in a box, at the same cutoff. Structures were converged on r²SCAN+rVV10's own forces, to 0.03 eV/Å unless a doubt says otherwise, by our optimiser, in which a learned potential only chooses the next point. Each energy is then a single point with a search for lower electronic states, magnetic ones included. The values in HSE06-D3(BJ), rev-vdW-DF2 and RPBE are such single points on r²SCAN+rVV10's structures, and not those methods' own minima or saddles. RPBE has no dispersion term, so can put a state that dispersion binds, as it does a large adsorbed molecule, far too high.", "search": "Paths were searched with the potential PET-MAD (PET-MAD-S 1.6, learned from r²SCAN without spin), with D3(BJ) added. From 1 choice of reacting atoms it relaxed 224 poses with the bonds half made, tried to climb from 32 of them to saddles, and drove the bonds from 20 other starts, and found 19 paths, repeats included. A second learned potential made 85 further searches for saddles. 2 of the lowest paths were then tried in DFT. The record gives one that runs downhill from the gas if there is one, and otherwise the lowest, preferring those without side reactions. A lower path, or another reaction altogether, may exist.", "zero_point_terms": "They are harmonic, from the vibrations of 14 atoms at and around the reacting bonds, with all the others held. Each is for r²SCAN+rVV10's own states, and needn't suit a method whose value is between others.", "warnings": "The optimiser's points go through the program's interface for dynamics, which can warn of a trajectory's energy whenever the search jumps to an unrelated structure. A real change of electronic state at a given structure shows against its single point, and is then listed as a doubt."}, "known_errors": ["This sort of step missed our check against measurements. Against 4 measured apparent activation energies, of silanes with silica's OH and of water with Al–CH₃, with zero-point terms added, r²SCAN+rVV10 was off by 0.27 eV on average (31% of their mean size), and too low in 2. On the same structures the error was 0.26 eV (30%) in HSE06-D3(BJ), 0.28 eV (33%) in rev-vdW-DF2, 0.48 eV (56%) in RPBE. Of 5 differences over 0.3 eV between those cases, r²SCAN+rVV10 had the right sign in 3, and was off by 0.45 eV (55%) on average. One reference was measured in supercritical CO₂, and one is our slope through two measured rates. No barrier of a metal precursor, or on a nitride, was checked. As a rough test of energies, one molecule's ligand exchanges in r²SCAN+rVV10 released this share of a whole cycle's measured heat, which includes the film's condensation: 72% for Al₂O₃.", "In 97 random steps of this kind, searched with one potential, a second search with twice the tries found a path more than 0.1 eV lower, or one with no barrier, in 16, where barriers averaged 0.9 eV. Three slower ones hadn't ended, and neither search can find a mechanism that wasn't among its routes.", "On our structures, mostly of non-metals, VASP's single points repeated 133 of r²SCAN+rVV10's barriers to 0.008 eV on average (1% of their mean size), and 159 reaction energies to 0.012 eV (1%). A finer k-mesh moved such values by under 0.01 eV on average (under 1%), and by 0.17 eV at most.", "Energies are electronic ones, extrapolated to no smearing, with no zero-point, thermal or entropy terms and no spin–orbit coupling. They hold for this slab and coverage, and the slab's size wasn't varied for this case."], "doubts": ["Some of these results are doubtful; see the notes after them."], "reacting_bonds": {"site_and_mechanism": "at the bound HNMe₂", "bonds_to_break": ["Sn179–N181"]}, "outcome": "No saddle was found. So as far as it was followed, the step needs only the rise to the products apart. The rest of the way to the gas wasn't calculated.", "values": [{"quantity": "rise with no saddle", "definition": "The energy of the products apart less that of the surface before the step. r²SCAN+rVV10 found no saddle on the way. The other methods didn't test for one.", "eV": {"r²SCAN+rVV10": 1.99, "HSE06-D3(BJ)": 1.96, "rev-vdW-DF2": 1.86, "RPBE": 1.03}, "agreement": "The slab's 3 methods with dispersion span 0.13 eV, or 7% of r²SCAN+rVV10's value.", "zero_point_term_to_add_eV": {"r²SCAN+rVV10": -0.1}}, {"quantity": "reaction energy", "definition": "The energy of the products apart less that of the surface before the step. It's negative where the step releases energy. The surface after was relaxed from this path's end, and may not be in its lowest form.", "eV": {"r²SCAN+rVV10": 1.99, "HSE06-D3(BJ)": 1.96, "rev-vdW-DF2": 1.86, "RPBE": 1.03}, "agreement": "The slab's 3 methods with dispersion agree on the sign, and span 0.13 eV, or 7% of r²SCAN+rVV10's value. RPBE, without dispersion, has the same sign as r²SCAN+rVV10.", "zero_point_term_to_add_eV": {"r²SCAN+rVV10": -0.1}}, {"quantity": "reaction energy to the lowest product found", "definition": "The same equation's energy, to the lowest product of a separate search over sites and conformers, which a learned potential proposed and DFT relaxed. No path to that product was calculated. This case's series take this value. Its route or site, before it relaxed: at the bound HNMe₂. In it Sn179 is bonded to O173, N190, O170, O161, O160 and O138.", "eV": {"r²SCAN+rVV10": 1.06, "HSE06-D3(BJ)": 1.07, "rev-vdW-DF2": 0.96, "RPBE": 0.16}, "agreement": "The slab's 3 methods with dispersion agree on the sign, and span 0.11 eV, or 10% of r²SCAN+rVV10's value. RPBE, without dispersion, has the same sign as r²SCAN+rVV10."}, {"quantity": "reaction energy before anything leaves", "definition": "The energy of the path's end less that of the surface before the step.", "eV": {"HSE06-D3(BJ)": 1.44, "rev-vdW-DF2": 1.33, "RPBE": 1.01}, "zero_point_term_to_add_eV": {"r²SCAN+rVV10": -0.08}}, {"quantity": "desorption energy of what leaves", "definition": "The energy of the products apart less that of the path's end. It includes the surface's relaxation afterwards, and no barrier to it was searched for.", "eV": {"rev-vdW-DF2": 0.53, "RPBE": 0.03}, "zero_point_term_to_add_eV": {"r²SCAN+rVV10": -0.02}}], "states": {"about": "All of these are r²SCAN+rVV10's, unless a key names another method. An atom's number is its place in the cell, and a bonded neighbour is any atom within about 1.3 times the sum of the covalent radii, which at a saddle can be a mere contact. Energies count from the surface before the step, with any arriving gas far away. A slab's gap and edges are those of the whole thin slab at its k-points, surface states and underside included, so they aren't the material's own. Where a molecule has no bound empty level, its LUMO is a state of its box. The dipole is the whole cell's, and is positive where its positive end is on top.", "in_order": [{"state": "the surface before the step", "is": "a minimum", "energy_eV": 0.0, "lengths_Å": {"Sn179–N181": 2.19}, "bonded_neighbours_Å": {"Sn179": "O173 1.91, O161 1.99, N190 2.00, N181 2.19", "N181": "H167 1.04, C180 1.48, C182 1.48, Sn179 2.19"}, "bader_charges_e": {"Sn179": 2.26, "N181": -1.16}, "gap_eV": {"r²SCAN+rVV10": 1.58, "HSE06-D3(BJ)": 2.46}, "band_edges_from_the_vacuum_eV": {"r²SCAN+rVV10": {"highest_filled": -5.49, "lowest_empty": -3.92}, "HSE06-D3(BJ)": {"highest_filled": -6.17, "lowest_empty": -3.71}}, "dipole_e_Å": 0.9}, {"state": "the path's start", "is": "a minimum", "energy_eV": 0.0, "lengths_Å": {"Sn179–N181": 2.19}}, {"state": "the path's end", "is": "a minimum", "lengths_Å": {"Sn179–N181": 5.1}, "bonded_neighbours_Å": {"Sn179": "O173 1.91, O161 2.07, O171 2.23, O135 2.36, N190 2.00", "N181": "H167 1.02, C180 1.45, C182 1.45"}, "bader_charges_e": {"Sn179": 2.32, "N181": -1.06}, "gap_eV": {"r²SCAN+rVV10": 0.03}, "dipole_e_Å": 0.34, "other_bonds_since_the_reactants": "O135–Sn179 and O171–Sn179 formed"}, {"state": "the surface after the step", "is": "a minimum", "bonded_neighbours_Å": {"Sn179": "O173 1.91, O161 2.07, O171 2.22, O135 2.33, N190 2.00"}, "bader_charges_e": {"Sn179": 2.32}, "gap_eV": {"r²SCAN+rVV10": 1.4, "HSE06-D3(BJ)": 2.26}, "band_edges_from_the_vacuum_eV": {"r²SCAN+rVV10": {"highest_filled": -6.07, "lowest_empty": -4.67}, "HSE06-D3(BJ)": {"highest_filled": -6.75, "lowest_empty": -4.48}}, "dipole_e_Å": 0.38, "other_bonds_since_the_reactants": "O135–Sn179 and O171–Sn179 formed"}, {"state": "the leaving gas", "is": "a molecule of C₂H₇N", "bonded_neighbours_Å": {"N181": "H167 1.01, C180 1.45, C182 1.45"}, "bader_charges_e": {"N181": -1.03}, "homo_lumo_gap_eV": {"r²SCAN+rVV10": 5.15, "HSE06-D3(BJ)": 5.61}}]}, "structures": {"about": "Positions in Å of the reacting groups and the atoms that hold them, with the vacuum along +z. The slab is periodic in its plane, so two bonded atoms may be printed a cell apart. The minima and saddles are r²SCAN+rVV10's.", "the path's start": "O135 -0.13 -2.52 18.43; O161 -0.01 -0.02 19.80; H167 2.67 0.58 21.20; O171 -1.09 -4.06 20.48; O173 1.88 -2.60 20.57; Sn179 0.71 -1.23 21.21; C180 2.90 -0.27 23.09; N181 2.07 0.29 22.00; C182 1.33 1.50 22.44; H183 2.26 -0.51 23.93; H184 3.65 0.46 23.39; H185 3.40 -1.16 22.73; H186 0.74 1.89 21.61; H187 2.05 2.27 22.74; H188 0.69 1.24 23.28; N190 -0.56 -1.33 22.75", "the path's end": "O135 -0.14 -2.52 18.59; O161 -0.03 -0.19 19.83; H167 3.42 1.29 21.61; O171 -0.85 -3.92 20.56; O173 1.96 -2.57 20.50; Sn179 0.18 -1.97 20.86; C180 4.70 1.37 23.20; N181 3.41 1.58 22.58; C182 2.96 2.95 22.67; H183 4.64 1.52 24.28; H184 5.49 2.05 22.82; H185 5.03 0.34 23.02; H186 2.03 3.06 22.11; H187 3.69 3.67 22.26; H188 2.77 3.22 23.72; N190 -0.65 -1.50 22.62"}, "notes_on_the_results": {"doubts": ["The hydrogen had already passed to the ligand as the surface relaxed, so this step is only the HNMe₂ leaving.", "On the prepared surface one NMe₂ had taken a further hydrogen, which the equations don't show.", "This path's product lies 0.9 eV above the lowest that was found in r²SCAN+rVV10, so the rise to it is this path's alone, and the step's may be far lower."]}, "run_times": ["search for the lowest product with the learned potential PET-MAD and D3(BJ), 3 runs (197 to 217 atoms): 1,107 to 1,574 s each on 16 vCPUs (AMD EPYC).", "first guesses at the step's saddles with the learned potential PET-MAD and D3(BJ), 3 runs (197 to 217 atoms): 642 to 1,215 s each on 16 vCPUs (AMD EPYC).", "relaxations with a learned potential, and not DFT, 3 runs (187 to 207 atoms): 12 to 61 s each on one shared H100.", "checks of the proposed structures with the learned potential PET-MAD and D3(BJ), 3 runs (197 to 217 atoms): 78 to 173 s each on 8 vCPUs (AMD EPYC, Intel Xeon).", "r²SCAN+rVV10 relaxation in our DFT code, with the learned potential PET-MAD choosing the steps, 17 runs (180 to 207 atoms): 51 to 412 s each on 16 vCPUs (AMD EPYC, AMD EPYC 9755, Intel Xeon, Intel Xeon 6975P-C).", "r²SCAN+rVV10 single point in our DFT code, with a search for lower electronic states, 20 runs (180 to 207 atoms): 71 to 283 s each on 16 vCPUs (AMD EPYC, Intel Xeon).", "r²SCAN+rVV10 relaxation of a molecule in our DFT code, with the learned potential PET-MAD choosing the steps (37 atoms): 37 s on 16 vCPUs (AMD EPYC).", "r²SCAN+rVV10 single point of a molecule in our DFT code, with a search for lower electronic states (37 atoms): 30 s on 16 vCPUs (AMD EPYC).", "search for the step's paths with the learned potential PET-MAD and D3(BJ) (197 atoms): 6,840 s on 16 vCPUs (AMD EPYC).", "searches for saddles and their ends with a learned potential, and not DFT, 2 runs (197 atoms): 11 to 74 s each on one shared H100.", "r²SCAN+rVV10 search for saddles and their ends in our DFT code, with the learned potential PET-MAD choosing the steps (197 atoms): 1,332 s on 16 vCPUs (AMD EPYC).", "r²SCAN+rVV10 relaxation of a molecule in our DFT code, with the learned potential PET-MAD choosing the steps, 2 runs (10 atoms): 25 to 29 s each on 8 vCPUs (AMD EPYC, Intel Xeon).", "r²SCAN+rVV10 single point of a molecule in our DFT code, with a search for lower electronic states, 2 runs (10 atoms): 27 to 248 s each on 8 vCPUs (AMD EPYC, Intel Xeon).", "rev-vdW-DF2 single point in our DFT code, with a search for lower electronic states, 2 runs (187 to 197 atoms): 108 to 113 s each on 16 vCPUs (AMD EPYC, Intel Xeon).", "RPBE single point in our DFT code, with a search for lower electronic states, 2 runs (187 to 197 atoms): 93 to 125 s each on 16 vCPUs (AMD EPYC, Intel Xeon).", "HSE06-D3(BJ) single point in our DFT code, with a search for lower electronic states, 2 runs (187 to 197 atoms): 21 to 22 s each on one H100.", "rev-vdW-DF2 single point of a molecule in our DFT code, with a search for lower electronic states (10 atoms): 12 s on 8 vCPUs (AMD EPYC).", "RPBE single point of a molecule in our DFT code, with a search for lower electronic states (10 atoms): 9 s on 8 vCPUs (AMD EPYC).", "HSE06-D3(BJ) single point of a molecule in our DFT code, with a search for lower electronic states (10 atoms): 18 s on 8 vCPUs (AMD EPYC).", "rev-vdW-DF2 single points on 2 structures in our DFT code, with a search for lower electronic states (197 atoms): 397 s on 16 vCPUs (Intel Xeon).", "RPBE single points on 2 structures in our DFT code, with a search for lower electronic states (197 atoms): 322 s on 16 vCPUs (Intel Xeon 6975P-C).", "HSE06-D3(BJ) single points on 2 structures in our DFT code, with a search for lower electronic states (197 atoms): 41 s on one H100.", "r²SCAN+rVV10 force constants by finite differences in our DFT code, 3 runs (187 to 197 atoms): 344 to 1,572 s each on 16 vCPUs (AMD EPYC, Intel Xeon).", "r²SCAN+rVV10 force constants by finite differences in our DFT code (10 atoms): 160 s on 8 vCPUs (AMD EPYC)."]}